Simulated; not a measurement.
{"material": "amorphous Hf₅₁Ti₂₇Al₂₂ oxide", "family": "amorphous high-κ oxides", "design": {"base": "Hf", "second": "Al", "second_percent": 22, "third": "Ti", "third_percent": 27, "fourth": null, "fourth_percent": 0, "nitrogen": 0}, "nominal_atomic_percent": {"Al": 7.61, "Hf": 17.65, "O": 65.4, "Ti": 9.34}, "method": "One cell of this glass, which learned potentials quenched from the melt and DFT then relaxed. One cell's values scatter about the glass's. Springs kept the hot anions from pairing. So fast a quench leaves more disorder than a real glass has, and the composition may really crystallise or unmix. VASP then calculated the cells in r²SCAN+rVV10 at one k-point, without spin. A cell counts as relaxed if no force is over 0.15 eV/Å. A learned potential proposes how the ions follow a strain or a field, and directions in which it slides are pinned. That can leave one cell's modulus a fifth too high. The moduli are Voigt's averages, an upper bound. Neighbours are counted within 1.32 times the cation's usual distance to its three nearest anions, and their means are over the cations. The mean bond length averages each kind of bond's median. The formation energy is from the elements' crystals and molecules, whose runs had their own cutoff and k-meshes, with no correction. The electrons' responses are plain r²SCAN's. The spectrum is of independent electrons on a finer mesh, with the empty bands raised by HSE06's shift. Tauc's line is fitted where α is 30,000 to 200,000 per cm, and no gap is given where it ends well below the cells' lowest transitions. The index is at 633 nm, from ε∞ in a finite field, with that spectrum's dispersion.", "check_against_measurements": {"summary": "Against measurements on dense films and bulk glasses of oxides and oxynitrides, this method's mean error, and its root-mean-square error in a change, were: density 1% low and 5% (45 cases); Young's modulus 18% low and 21% (29 cases); index 1% high and 3% (34 cases); dielectric constant κ 3% low and 37% (76 cases); Tauc gap 13% low and 23% (31 cases, and 1 with no value). Over amorphous materials of all sorts, they were 1% high and 2% for 50 bond lengths, and 1% high and 13% for 53 coordination numbers. No formation energy or thermal conductivity was compared.", "properties": {"density": {"bar": "met", "least_change_taken_as_resolved": "12%"}, "Young's modulus": {"bar": "missed, with an error in a change of 21% (23% among films), against a bar of 11% and 64% for predicting no change", "least_change_taken_as_resolved": "26%"}, "refractive index": {"bar": "missed, with an error in a change of 4.1% among films, against a bar of 3.5% and 19% for predicting no change", "least_change_taken_as_resolved": "7%"}, "dielectric constant κ": {"bar": "missed, with an error in a change of 37% (45% among films), against a bar of 15% and 90% for predicting no change", "least_change_taken_as_resolved": "57%"}, "Tauc gap": {"bar": "missed, with an error in a change of 23%, against a bar of 9% and 39% for predicting no change", "least_change_taken_as_resolved": "26%"}, "mean bond length": {"bar": "missed, with an error in a change of 2.7% among films, against a bar of 2% and 22% for predicting no change", "least_change_taken_as_resolved": "4%"}, "mean coordination number": {"bar": "missed, with an error in a change of 13% (15% among films), against a bar of 10% and 69% for predicting no change", "least_change_taken_as_resolved": "17%"}}}, "atoms_in_the_cell": {"Al": 6, "Hf": 18, "O": 65, "Ti": 10}, "density_g_per_cm3": 6.999, "youngs_modulus_gpa": 115.254, "mean_coordination": 5.912, "mean_bond_length_angstrom": 2.013, "formation_energy_ev_per_atom": -3.501, "bulk_modulus_gpa": 82.844, "shear_modulus_gpa": 45.443, "failures": [], "structure_from_the_learned_potential": {"cubic_cell_side_angstrom": 10.526, "positions_angstrom": {"Al": [[2.641, 7.404, 6.952], [5.025, 3.797, 8.292], [6.912, 2.102, 4.376], [4.587, 2.342, 5.557], [8.429, 7.464, 7.103], [7.223, 2.636, 7.549]], "Hf": [[9.936, 1.979, 5.332], [9.306, 5.466, 0.222], [5.214, 4.884, 3.031], [6.997, 10.435, 2.372], [6.577, 0.803, 9.743], [10.33, 5.12, 7.041], [2.163, 2.188, 7.056], [7.146, 10.233, 6.47], [9.378, 1.926, 1.814], [3.919, 8.153, 1.623], [9.649, 8.527, 2.145], [1.986, 3.337, 3.482], [3.965, 1.538, 1.781], [1.852, 10.357, 10.395], [9.206, 4.92, 3.517], [0.499, 7.607, 9.187], [6.333, 7.822, 4.271], [0.314, 10.034, 7.146]], "O": [[3.683, 6.001, 1.006], [2.907, 1.868, 0.137], [3.5, 10.087, 1.163], [4.906, 1.356, 3.827], [0.36, 1.52, 0.19], [8.308, 1.747, 10.525], [7.749, 8.404, 2.864], [10.122, 0.904, 3.597], [4.084, 2.889, 7.214], [5.714, 3.611, 4.616], [9.135, 0.277, 6.16], [8.274, 3.29, 4.941], [2.197, 8.344, 10.218], [7.359, 6.047, 10.303], [1.561, 3.95, 1.322], [5.735, 6.327, 5.604], [0.22, 8.613, 3.931], [7.278, 5.607, 3.733], [4.015, 8.044, 7.827], [10.461, 3.246, 3.553], [8.886, 10.402, 1.75], [7.931, 1.003, 8.178], [4.88, 6.858, 3.09], [7.16, 0.214, 4.435], [10.108, 3.735, 9.848], [2.768, 0.36, 8.525], [0.76, 6.105, 0.074], [0.806, 9.817, 1.727], [4.62, 5.179, 9.173], [5.286, 9.285, 2.975], [2.776, 9.503, 3.943], [1.405, 6.369, 7.707], [1.131, 0.846, 5.662], [2.012, 9.054, 6.806], [5.644, 10.363, 8.129], [9.844, 6.392, 2.285], [5.767, 1.111, 1.092], [9.249, 7.824, 0.161], [0.328, 1.428, 8.024], [5.45, 7.655, 0.272], [5.96, 4.534, 1.319], [10.005, 8.187, 7.292], [8.898, 3.27, 7.643], [5.296, 9.162, 5.628], [2.161, 1.38, 2.851], [3.841, 3.467, 2.553], [10.518, 5.831, 4.993], [2.064, 7.509, 2.336], [8.44, 5.817, 6.402], [6.387, 4.205, 7.214], [7.573, 1.938, 2.721], [0.299, 9.656, 9.184], [8.945, 4.043, 1.676], [1.986, 3.49, 8.63], [7.701, 8.365, 5.761], [6.095, 2.631, 9.041], [1.931, 5.339, 3.319], [2.93, 2.968, 5.149], [3.789, 0.668, 6.061], [7.454, 8.255, 8.36], [6.386, 1.758, 6.162], [7.013, 9.627, 0.283], [9.55, 6.075, 8.706], [2.635, 6.92, 5.283], [0.611, 3.423, 6.246]], "Ti": [[5.444, 5.768, 0.072], [7.349, 7.984, 10.106], [4.289, 10.213, 4.492], [1.332, 6.97, 4.152], [1.957, 5.837, 1.448], [6.872, 5.018, 5.667], [1.467, 3.029, 10.275], [9.496, 2.124, 9.087], [1.141, 10.356, 3.451], [3.922, 9.809, 7.533]]}}, "structure_relaxed_by_dft": {"cubic_cell_side_angstrom": 10.51, "positions_angstrom": {"Al": [[2.665, 7.362, 6.953], [5.01, 3.807, 8.284], [6.887, 2.091, 4.36], [4.584, 2.343, 5.545], [8.424, 7.442, 7.094], [7.207, 2.64, 7.532]], "Hf": [[9.905, 1.971, 5.341], [9.284, 5.454, 0.216], [5.19, 4.887, 3.031], [6.993, 10.418, 2.361], [6.572, 0.815, 9.737], [10.318, 5.099, 7.03], [2.172, 2.177, 7.025], [7.144, 10.206, 6.466], [9.381, 1.916, 1.815], [3.912, 8.149, 1.64], [9.647, 8.519, 2.134], [1.964, 3.335, 3.477], [3.954, 1.541, 1.784], [1.84, 10.342, 10.39], [9.18, 4.906, 3.503], [0.503, 7.596, 9.17], [6.338, 7.818, 4.254], [0.325, 10.006, 7.133]], "O": [[3.682, 5.999, 1.019], [2.888, 1.863, 0.141], [3.493, 10.075, 1.173], [4.911, 1.368, 3.823], [0.355, 1.517, 0.178], [8.3, 1.744, 10.509], [7.744, 8.393, 2.844], [10.091, 0.878, 3.606], [4.078, 2.904, 7.195], [5.698, 3.613, 4.608], [9.125, 0.251, 6.156], [8.257, 3.279, 4.921], [2.192, 8.324, 10.211], [7.346, 6.051, 10.284], [1.542, 3.949, 1.329], [5.719, 6.33, 5.6], [0.221, 8.588, 3.928], [7.257, 5.613, 3.726], [4.039, 8.015, 7.827], [10.431, 3.215, 3.537], [8.885, 10.389, 1.735], [7.919, 1.016, 8.159], [4.852, 6.859, 3.111], [7.135, 0.192, 4.433], [10.082, 3.725, 9.816], [2.747, 0.36, 8.504], [0.75, 6.084, 0.065], [0.813, 9.813, 1.737], [4.605, 5.201, 9.149], [5.287, 9.274, 2.966], [2.788, 9.488, 3.943], [1.41, 6.342, 7.697], [1.13, 0.826, 5.639], [2.022, 9.006, 6.813], [5.633, 10.357, 8.124], [9.807, 6.382, 2.271], [5.755, 1.11, 1.091], [9.246, 7.814, 0.149], [0.322, 1.431, 7.976], [5.451, 7.662, 0.3], [5.946, 4.544, 1.318], [10.0, 8.164, 7.271], [8.893, 3.265, 7.607], [5.289, 9.142, 5.636], [2.151, 1.379, 2.854], [3.818, 3.466, 2.545], [10.495, 5.809, 4.986], [2.047, 7.499, 2.342], [8.427, 5.801, 6.39], [6.375, 4.205, 7.209], [7.575, 1.923, 2.72], [0.292, 9.648, 9.171], [8.929, 4.031, 1.668], [1.98, 3.488, 8.609], [7.694, 8.34, 5.746], [6.071, 2.632, 9.03], [1.903, 5.334, 3.313], [2.927, 2.948, 5.128], [3.783, 0.673, 6.057], [7.454, 8.267, 8.336], [6.374, 1.752, 6.15], [7.028, 9.621, 0.276], [9.521, 6.07, 8.681], [2.654, 6.886, 5.281], [0.619, 3.412, 6.21]], "Ti": [[5.432, 5.781, 0.073], [7.35, 7.984, 10.085], [4.303, 10.196, 4.497], [1.331, 6.952, 4.164], [1.945, 5.846, 1.442], [6.852, 5.025, 5.663], [1.461, 3.04, 10.254], [9.48, 2.106, 9.062], [1.14, 10.346, 3.477], [3.922, 9.782, 7.53]]}}, "run_times": ["melt and quench on the learned potential PET-MAD-S 1.6 (with VASP's single points, to correct its pressure), 6 runs (99 to 104 atoms): 6,904 to 10,964 s each on 4 vCPUs (AMD EPYC).", "r²SCAN+rVV10 relaxation in VASP, 6 runs (99 to 104 atoms): 438 to 1,363 s each on 16 vCPUs (AMD EPYC, Intel Xeon).", "r²SCAN response to a field in VASP, 4 runs (101 to 104 atoms): 1,141 to 1,822 s each on 16 vCPUs (AMD EPYC, Intel Xeon).", "r²SCAN+rVV10 force constants in VASP, 4 runs (101 to 104 atoms): 779 to 1,535 s each on 16 vCPUs (AMD EPYC, Intel Xeon).", "r²SCAN+rVV10 elastic constants in VASP, 6 runs (99 to 104 atoms): 1,010 to 2,900 s each on 16 vCPUs (AMD EPYC, Intel Xeon).", "HSE06 levels in VASP, 4 runs (101 to 104 atoms): 211 to 303 s each on 16 vCPUs (AMD EPYC, Intel Xeon).", "r²SCAN optical spectrum in VASP, 4 runs (101 to 104 atoms): 585 to 1,391 s each on 16 vCPUs (AMD EPYC, Intel Xeon)."]}